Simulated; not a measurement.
{"formula": "ZnCoO3", "space_group": "P-1", "property": "orbital make-up of the electronic states", "method": {"name": "r²SCAN+U (U = 2.3 eV on Co), with Löwdin's projections of the states", "program": "our DFT code", "known_error": "In our tests on eleven compounds of Cr to Ni, VASP's U, which acts on other orbitals than our DFT code's, gave the d states 1 to 9 points more of the valence edge, in one made the lowest empty state another band's, and moved the d states' centre up by up to 0.4 eV and the anion's p down by up to 0.6 in the five where those were compared, while another choice of orbitals often changes a share by 10 to 60% of itself."}, "notes": ["Our DFT code projects the states on free atoms' orbitals, made orthogonal by Löwdin's method, and our own script averages over energy, so counts and shares are approximate.", "A shell's centre is the mean energy of the middle 80% of its filled states, over all its element's atoms, and its marks are the means around their 10% and 90% points. Its count includes its share of the bonds, so a formally empty shell has one too.", "What a shell has below the lowest energy that is counted, as in the 2s bands of N, O and F, is left out, so its count can be short.", "In our tests against measurement (in arXiv:1505.05245 and arXiv:2007.11150), r²SCAN put the d states of Zn and Cd 1.6 to 3.2 eV too high.", "Energies are from the valence-band top, and states are counted down to −12 eV, or −17 for Zn 3d. A shell may have gaps between its marks, so its centre is a mean and needn't be a level. Weight in a distant band can pull a mark far out, and the centre too.", "The U lowers the filled states of the shell that it acts on and raises the empty ones, so these figures depend on its size.", "The shares of the highest filled and the lowest empty state are means over any states that are degenerate with them. Those within 0.3 eV can differ, since a flatter band nearby can outweigh that state.", "The rest of the states lies in shells that aren't named, such as most elements' outer s, or in no orbital, as between the atoms. Most metals' empty p shells aren't projected on, so their neighbours' counts and shares take in part of that weight.", "The remaining notes are on the crystal's structure and ground state.", "In our tests on oxides, the gap in r²SCAN with a U missed measured ones by 0.5 eV on average, and was about as often too wide as too narrow.", "r²SCAN+U can choose the wrong magnetic order, or give one to a crystal that really has none.", "With a U, an order of the d orbitals can distort a crystal far more than it really does."], "caution": "The crystal's structure or ground state is in some doubt; see the notes after the results.", "values": {"filled_shells": {"Zn 3d": {"electrons_per_atom": 9.9, "centre_eV": -4.73, "lower_mark_eV": -6.0, "upper_mark_eV": -2.7}, "Co 3d": {"electrons_per_atom": 6.9, "centre_eV": -3.49, "lower_mark_eV": -6.3, "upper_mark_eV": -0.9}, "O 2p": {"electrons_per_atom": 5.0, "centre_eV": -3.27, "lower_mark_eV": -6.3, "upper_mark_eV": -0.7}}, "shares_within_0.3_eV_of_the_valence_band_top_percent": {"O 2p": 67, "Co 3d": 23, "Zn 3d": 8, "the rest": 2}, "shares_within_0.3_eV_of_the_conduction_band_bottom_percent": {"Co 3d": 73, "O 2p": 22, "Zn 3d": 1, "the rest": 3}, "shares_of_the_highest_filled_state_percent": {"O 2p": 64, "Co 3d": 28, "Zn 3d": 7, "the rest": 2}, "shares_of_the_lowest_empty_state_percent": {"Co 3d": 75, "O 2p": 18, "Zn 3d": 1, "the rest": 7}}, "structure": {"cell": {"a": 4.873, "b": 4.875, "c": 5.323, "alpha": 91.77, "beta": 116, "gamma": 118.99}, "sites": [["Zn", "2i", 0.2425, 0.3686, 0.1], ["Co", "2i", 0.185, 0.8363, 0.5186], ["O", "2i", 0.0152, 0.5598, 0.7341], ["O", "2i", 0.2704, 0.2148, 0.7295], ["O", "2i", 0.3455, 0.054, 0.2748]], "relaxed_in": "r²SCAN+U (U = 2.3 eV on Co)", "starting_structure": "a calculated one from the Materials Project"}, "ground_state": {"method": "r²SCAN+U", "program": "our DFT code", "energy_above_hull_meV_per_atom": 142, "magnetic_order": "antiferromagnetic"}, "notes_on_the_results": {"notes": ["The remaining notes are on the crystal's structure and ground state.", "The crystal's relaxation began in space group R-3 with 10 atoms in the primitive cell, and didn't keep that symmetry.", "The electrons with a U may settle in several states, and this is the lowest that a search found in this cell."]}, "run_times": {"this_property": ["Our DFT code, r²SCAN+U single point with density of states (10 atoms, 252 k-points, 2,520-point k-mesh for the density of states, spin-polarised): 2.0 min on 16 vCPUs (AMD EPYC)."]}}